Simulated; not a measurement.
{"formula": "SrPd3As2", "space_group": "C2/m", "property": "electric field gradients and quadrupole couplings", "method": {"name": "r²SCAN", "program": "dft", "known_error": "In our tests on 74 crystals, 83 quadrupole couplings of various elements lay typically 10% from the measured ones, and within 25% four times in five, though small ones can be far off."}, "notes": ["The gradients are for atoms at rest. Vzz is the tensor's principal value of largest size. A coupling is the size of eQVzz/h, for the isotope's tabulated quadrupole moment Q (Stone, IAEA, INDC(NDS)-0833, 2021). A site's number counts its element's sites in the structure's order."], "caution": "Some of these results are doubtful; see the notes after them.", "values": {"sites": {"Sr1": {"Vzz_1e21_V_per_m2": -4.89, "asymmetry": 0.01, "isotope": "87Sr", "quadrupole_coupling_size_MHz": 36.1, "highest_NQR_line_MHz": 6.01}, "Sr2": {"Vzz_1e21_V_per_m2": 2.26, "asymmetry": 0.29, "isotope": "87Sr", "quadrupole_coupling_size_MHz": 16.7, "highest_NQR_line_MHz": 2.76}, "Pd1": {"Vzz_1e21_V_per_m2": null}, "Pd2": {"Vzz_1e21_V_per_m2": null}, "Pd3": {"Vzz_1e21_V_per_m2": null}, "Pd4": {"Vzz_1e21_V_per_m2": null}, "Pd5": {"Vzz_1e21_V_per_m2": null}, "As1": {"Vzz_1e21_V_per_m2": -3.36, "asymmetry": 0.78, "Vzz_axis": "at 63° to its shortest bond (to Pd)", "isotope": "75As", "quadrupole_coupling_size_MHz": 25.2, "highest_NQR_line_MHz": 13.8}, "As2": {"Vzz_1e21_V_per_m2": -2.51, "asymmetry": 0.13, "Vzz_axis": "at 81° to its shortest bond (to Pd)", "isotope": "75As", "quadrupole_coupling_size_MHz": 18.9, "highest_NQR_line_MHz": 9.47}, "As3": {"Vzz_1e21_V_per_m2": 9.89, "asymmetry": 0.23, "Vzz_axis": "towards a neighbouring Pd", "isotope": "75As", "quadrupole_coupling_size_MHz": 74.4, "highest_NQR_line_MHz": 37.5}}}, "structure": {"cell": {"a": 17.054, "b": 4.116, "c": 10.192, "beta": 108.65}, "sites": [["Sr", "2a", 0, 0, 0], ["Sr", "4i", 0.1516, 0, 0.6965], ["Pd", "2d", 0, 0.5, 0.5], ["Pd", "4i", 0.0504, 0, 0.3259], ["Pd", "4i", 0.2244, 0, 0.3931], ["Pd", "4i", 0.3189, 0, 0.0342], ["Pd", "4i", 0.3664, 0, 0.7941], ["As", "4i", 0.2016, 0, 0.132], ["As", "4i", 0.3654, 0, 0.551], ["As", "4i", 0.4639, 0, 0.2253]], "relaxed_in": "r²SCAN", "starting_structure": "a calculated one from the Alexandria database"}, "ground_state": {"method": "r²SCAN", "program": "dft", "energy_above_hull_meV_per_atom": 0, "magnetic_order": "none"}, "notes_on_the_results": {"notes": ["In 10²¹ V/m², Vzz comes out as +3.49 (asymmetry 0.95) at Pd1, +3.45 (asymmetry 0.27) at Pd2, +1.77 (asymmetry 0.57) at Pd3, −2.88 (asymmetry 0.00) at Pd4 and −1.44 (asymmetry 0.23) at Pd5. That isn't given as a value, since it's what is left of large parts that cancel, on which our codes have disagreed.", "By Löwdin's projections, As1's p orbital along the axis of Vzz holds 1.24 electrons, and the two across it 1.19 each on average; As2's p orbital along the axis of Vzz holds 1.23 electrons, and the two across it 1.19 each on average; As3's p orbital along the axis of Vzz holds 1.14 electrons, and the two across it 1.29 each on average. These counts move charge from anions to cations, so they compare only between sites with like neighbours, and to about 0.03 electron. In our tests an imbalance of under 0.2 electron followed the gradient poorly.", "At Sr1 and Sr2, a coarser mesh of k-points may change the gradient by up to a quarter, or by 0.04 × 10²¹ V/m² where it is small.", "Where the asymmetry is near 1, Vzz's sign and axis say little."]}, "run_times": {"this_property": ["r²SCAN single point with electric field gradients, 2 runs (18 atoms): 34 s (648 k-points) and 52 s (288 k-points) on 16 vCPUs.", "r²SCAN single point (18 atoms, 288 k-points): 2.0 min on 16 vCPUs (Intel Xeon).", "Together these used 54 vCPU-minutes."]}}